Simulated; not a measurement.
{"formula": "LiAgPd2F6", "space_group": "R3", "property": "band gap", "method": {"name": "HSE06, without phonons or spin–orbit coupling", "program": "dft", "known_error": "In our one test on a magnet of a 4d or 5d metal HSE06's gap was about 2 eV wider than the measured one, and in 44 magnetic insulators of 3d metals it missed by 0.7 eV on average."}, "notes": ["The least direct gap is taken within one spin.", "HSE06's band edges were sought on its k-mesh, at points where the ground state's bands lie at or near their edges, and where its own levels pointed to a narrower gap. So a place that symmetry doesn't fix is usually taken from those bands, and is only rough.", "Excitations within a partly filled d shell can absorb light far below this gap.", "Coordinates of k are in the reciprocal axes of the conventional cell.", "The remaining notes are on the crystal's structure and ground state.", "r²SCAN can choose the wrong magnetic order, or give one to a crystal that really has none."], "structure": {"cell": {"a": 5.574, "c": 14.726}, "sites": [["Li", "3a", 0, 0, 0], ["Ag", "3a", 0, 0, 0.4807], ["Pd", "3a", 0, 0, 0.2035], ["Pd", "3a", 0, 0, 0.6931], ["F", "9b", 0.0023, 0.3387, 0.9491], ["F", "9b", 0.0758, 0.7177, 0.7706]], "relaxed_in": "r²SCAN", "starting_structure": "a calculated one from the Alexandria database"}, "values": {"band_gap_eV": 3.65, "gap_type": "indirect", "valence_top_at": "near k = (0, 0, 1.23)", "conduction_bottom_at": "zone-boundary point k = (0, 0.5, 1)", "least_direct_gap_eV": 3.74, "least_direct_gap_at": "zone-boundary point k = (0, 0.5, 1)"}, "ground_state": {"method": "r²SCAN", "program": "dft", "energy_above_hull_meV_per_atom": 41, "band_gap_eV": 1.92, "magnetic_order": "ferrimagnetic"}, "notes_on_the_results": {"notes": ["Both edges belong to the spin of the negative moments.", "The remaining notes are on the crystal's structure and ground state.", "Its opposed Pd moments are equal, as in an antiferromagnet, and it counts as ferrimagnetic only because no symmetry relates their sites."]}, "run_times": {"this_property": ["HSE06 single point with band energies (10 atoms, 4×4×4 k-mesh, bands at 3 k-points, spin-polarised): 63 s on 16 vCPUs (Intel Xeon)."]}}